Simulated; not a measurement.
{"formula": "Mg4HfPd15", "space_group": "P4/mmm", "property": "orbital make-up of the electronic states", "method": {"name": "r²SCAN, with Löwdin's projections of the states", "program": "our DFT code", "known_error": "In our tests on 61 crystals, our DFT code and VASP agreed within 0.05 eV on a centre and 1 point on a share nine times in ten, but another choice of orbitals often changes a share by 10 to 60% of itself, and typically moves a centre by 0.1 eV, or by 0.3 for an early metal's d and 0.7 for a metal's p."}, "notes": ["Our DFT code projects the states on free atoms' orbitals, made orthogonal by Löwdin's method, and our own script averages over energy, so counts and shares are approximate.", "A shell's centre is the mean energy of the middle 80% of its filled states, over all its element's atoms, and its marks are the means around their 10% and 90% points. Its count includes its share of the bonds, so a formally empty shell has one too.", "Energies are from the Fermi level, and states are counted down to −12 eV, or −17 for Hf 5d. A shell may have gaps between its marks, so its centre is a mean and needn't be a level. Weight in a distant band can pull a mark far out, and the centre too.", "Densities of states are of both spins, and are converged to about 5%, except beside narrow peaks and in dips. Those at the Fermi level are averaged over about 0.1 eV, so beside a steep edge they take in its tail.", "The rest of the states lies in shells that aren't named, such as most elements' outer s, or in no orbital, as between the atoms. Most metals' empty p shells aren't projected on, so their neighbours' counts and shares take in part of that weight.", "These states are calculated without spin–orbit coupling, which would split Hf 5d."], "values": {"filled_shells": {"Hf 5d": {"electrons_per_atom": 2.7, "centre_eV": -3.16, "lower_mark_eV": -5.0, "upper_mark_eV": -0.7}, "Pd 4d": {"electrons_per_atom": 9.4, "centre_eV": -2.63, "lower_mark_eV": -4.4, "upper_mark_eV": -0.8}}, "states_at_the_fermi_level_per_eV_per_atom": 0.79, "mean_states_per_eV_per_atom_in_ranges_from_the_fermi_level": {"−1.5 to 0 eV": 1.24, "−0.3 to 0 eV": 1.03, "0 to 0.3 eV": 0.6, "0 to 1.5 eV": 0.26}, "shares_at_the_fermi_level_percent": {"Pd 4d": 78, "Hf 5d": 3, "the rest": 19}, "states_at_the_fermi_level_per_eV_per_atom_of_its_element": {"Hf 5d": 0.48, "Pd 4d": 0.82}}, "structure": {"cell": {"a": 3.955, "c": 19.613}, "sites": [["Mg", "2g", 0, 0, 0.2022], ["Mg", "2g", 0, 0, 0.4001], ["Hf", "1a", 0, 0, 0], ["Pd", "1c", 0.5, 0.5, 0], ["Pd", "2e", 0, 0.5, 0.5], ["Pd", "2h", 0.5, 0.5, 0.2015], ["Pd", "2h", 0.5, 0.5, 0.4012], ["Pd", "4i", 0, 0.5, 0.1005], ["Pd", "4i", 0, 0.5, 0.3014]], "relaxed_in": "r²SCAN", "starting_structure": "a calculated one from the Alexandria database"}, "ground_state": {"method": "r²SCAN", "program": "our DFT code", "energy_above_hull_meV_per_atom": 9, "magnetic_order": "none"}, "notes_on_the_results": {"notes": ["Within 1.5 eV of the Fermi level the density of states, per eV and atom and averaged over about 0.1 eV, is highest (2.26) at the lower end of that range. Within 1.5 eV of the Fermi level it is lowest (0.13) at +1.40 eV."]}, "run_times": {"this_property": ["Our DFT code, r²SCAN single point with density of states (20 atoms, 243 k-points, 1,156-point k-mesh for the density of states): 41 s on 16 vCPUs (AMD EPYC)."]}}